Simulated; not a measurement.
{"fragment": "SiH4", "formula": "SiH4", "covered_by": "O*, 9 in the cell, or 8.0 a nm²", "face": "Mo(110)", "about": "Part of a network of reactions for the thermal atomic layer deposition of Mo on itself. The slab was cut from the crystal at rev-vdW-DF2's lattice (a = 3.149 Å), and is 6.7 Å thick, with its lowest 50% of atoms held. In rev-vdW-DF2's tests of this slab with Cl, CO and an adatom, a finer k-mesh than the energies' moved an energy of adsorption by up to 0.03 eV (1.5%), a wider cell (where the site was the same) by 0.02 eV (0.8%), and more held layers by 0.02 eV (0.9%), where the percentages are of those energies' mean size. ", "method": "Plane-wave PAW DFT in our DFT code. rev-vdW-DF2 made the structures and vibrations, from starts that learned potentials proposed, and r²SCAN+rVV10, optB88-vdW and RPBE are single points on those structures. optB88-vdW is close kin to rev-vdW-DF2, so their agreement shows little. RPBE has no dispersion, so it binds large fragments too weakly, to the slab and to each other. A star marks what is adsorbed. Energies are electronic, with no zero-point energy unless they say so. PET-MAD ran with D3 dispersion. The slab is Mo64, with its lowest 32 atoms held, in a cell of 1.12 nm² by 25 Å, with a dipole correction. Its k-mesh is 2×2 shifted for structures and 3×3 for energies, which are extrapolated from a Gaussian smearing of 0.2 eV. Each energy had a search for lower electronic states. rev-vdW-DF2's also tested for a magnet, and the other methods have spin only where it found one. In a bond or a structure the slab's atoms are marked (s) and the layer's (l), and z is from the slab's highest atom under the layer alone. Atoms count as bonded within 1.22 times the sum of their covalent radii plus 0.1 Å, and hollows of different stacking aren't told apart. Wavenumbers are with the slab held still, so by the reduced mass the stretch of a bond to one of its atoms is too low, by up to about half where that atom is much the lighter. The layer is held still too, so the stretch of a heavy atom's bond to one of its light atoms can be several times too low. The layer's copies are spectators, and whatever the equation names is added to them. Every structure has that same count, which stay whole on the slab but are arranged anew, and its energy is taken against the layer alone, as its own search arranged it, which needn't be the lowest way. What is added can squeeze the spectators into the rest of a small cell, which can cost more than on a wide face at this coverage. Only a metal atom that is added, bare or in a complex, may bond to spectators, and not if one of its ligands is their like. Any other bond to one counts as another species, and so as another step. Whether such a layer would form, or last at a process's temperature, isn't tested here.", "the_layer_alone_in_rev-vdW-DF2": {"copies_by_their_bonds": {"O to 3 Mo": 9}}, "known_errors": ["Against 9 binding energies of H, O and small molecules on Ru, Rh and Ir, derived from measurements, the mean absolute error was 0.33 eV (29% of the mean size) in rev-vdW-DF2, 0.49 (43%) in r²SCAN+rVV10, 0.33 (29%) in optB88-vdW and 0.29 (25%) in RPBE. In rev-vdW-DF2, all of them were too strong. RPBE's error is mostly that of NH₃ and two alkanes, which it binds too weakly or not at all. In rev-vdW-DF2, 7 differences between them of over 0.2 eV (0.61 on average) were 25% off, and 100% had the right sign. So rev-vdW-DF2 missed our pass mark (0.2 eV and 25%, with differences under 50% off and 85% right in sign). Trends between faces are barely tested. No measured case had a halogen, a precursor or a large ligand, or was on Mo or a compound.", "That check is of clean faces. Among spectators only two values were checked, water's binding among O on Ru and CO's barrier to burning among O on Rh (with 0.44 of a layer, against the measured 0.5), and the mean absolute error was 0.18 eV (20% of the mean size) in rev-vdW-DF2, 0.33 (37%) in r²SCAN+rVV10, 0.18 (21%) in optB88-vdW and 0.27 (30%) in RPBE. These are too few for a pass.", "A lower arrangement may exist. A fragment that is no step's reactant has seldom had such a start.", "Of 161 random states and tops on covered faces, a search twice as long from another seed found one lower by over 0.1 eV for 29 (18%), by 1.12 eV at most, and only a higher one for 25. It found one for 1 of the 2 that had none.", "In 14 random cases with no spin in the narrower cells, VASP's r²SCAN+rVV10 gave the saddles' heights over their two ends within 0.008 eV of this program's on average (1.0% of their mean size), and 0.04 eV at worst."], "search": "The learned potential PET-MAD relaxed 56 starts, and then 32 changes to the lowest. The starts brought the free molecule down onto the layer or into a hole in it, or took its poses from the clean face, so a lower form may lie behind a barrier. Some were set aside, as it broke up (23 starts). Another learned potential relaxed the lowest again. DFT relaxed 6 of the proposed structures.", "reaction": "SiH4(g) → SiH4*", "its_energy_eV": {"covered": {"rev-vdW-DF2": -1.96, "r²SCAN+rVV10": -2.28, "optB88-vdW": -1.7, "RPBE": -1.22, "range": "1.06 eV, 59% of their mean size (0.58 eV without RPBE)", "signs": "agree"}, "clean": {"rev-vdW-DF2": -2.45, "r²SCAN+rVV10": -2.78, "optB88-vdW": -2.26, "RPBE": -1.83}}, "rise_from_the_clean_face_eV": {"rev-vdW-DF2": 0.49, "r²SCAN+rVV10": 0.5, "optB88-vdW": 0.57, "RPBE": 0.61, "range": "0.12 eV, 22% of their mean size (0.08 eV without RPBE)", "signs": "agree"}, "entrance": "PET-MAD pressed the molecule through the layer onto the slab and lifted it off in several ways, and DFT relaxed only the highest point of the lowest one or two, with the height of its centre held and springs that keep its bonds from stretching far, which can raise it. A point whose layer then moved by over 0.8 Å is passed over, so the easiest way in may be lower. It lay 3.0 Å from the slab, and at -0.24 eV against the free molecule in rev-vdW-DF2. So no clear barrier over the gas was seen, but the potential may hide one further in.", "in_rev-vdW-DF2": {"bonded": "Si to 3 Mo; H to 1 Mo (×3)", "bonded_on_the_clean_face": "Si to 3 Mo; H to 1 Mo (×3)", "bonds_to_the_slab_Å": {"Si1–Mo(s)": [2.53, 2.53, 2.63], "H2–Mo(s)": [1.82], "H4–Mo(s)": [1.83], "H5–Mo(s)": [1.87]}, "own_bonds_Å": {"Si1–H2": 1.75, "Si1–H3": 1.49, "Si1–H4": 1.74, "Si1–H5": 1.7}, "bader_charge_e": -0.57, "bader_charges_e": {"Si1": 1.51, "H2": -0.48, "H3": -0.59, "H4": -0.48, "H5": -0.53}, "work_function_eV": {"the_layer_alone": 5.43, "with_it": 5.48}, "wavenumbers_cm-1": "180 196 314 329 361 544 598 651 975 1050 1110 1398 1534 1549 2172", "to_the_nearest_spectators_Å": ["H2–O(l) 3.31", "H4–O(l) 3.33", "Si1–O(l) 3.72"], "structure_Å": "Si1 0.00 0.00 1.68; H2 1.13 1.33 1.57; H3 0.13 -0.09 3.15; H4 -0.87 -1.51 1.57; H5 -1.39 0.98 1.64; Mo(s) -0.57 -1.56 -0.23; Mo(s) -1.49 1.05 -0.22; Mo(s) 1.28 1.05 -0.23; O(l) 1.86 4.52 1.04; O(l) -3.65 -3.26 1.04; O(l) 3.62 -0.62 1.07"}, "doubts": ["Some of these results are doubtful; see the notes after them."], "notes_on_the_results": {"doubts": ["In rev-vdW-DF2 2 of 6 starts of SiH4* didn't stay as they were. The lowest of those became SiH3* + H*, 0.55 eV above the given state, which may be short-lived.", "On PET-MAD 23 of 56 starts of SiH4* broke up, so it may split where it reaches the slab, as most of those starts put it in a ready hole in the layer. Its state is only the lowest that stayed whole.", "In rev-vdW-DF2 1 of 2 starts of SiH4* on the clean face didn't stay as they were. The lowest of those became SiH3* + H*, 0.32 eV below the given state, which may be short-lived.", "On PET-MAD 29 of 32 starts of SiH4* on the clean face broke up, so it may split as it lands. Its state is only the lowest that stayed whole."]}, "run_times": ["a search for a fragment's layers with the learned potential PET-MAD (89 atoms): 1,288 s on 16 vCPUs (AMD EPYC).", "anneals by molecular dynamics, and relaxations with a learned potential, and not DFT (73 atoms): 126 s on one shared H100.", "relaxations with a learned potential, and not DFT, 2 runs (73 to 78 atoms): 1 to 2 s each on one shared H100.", "rev-vdW-DF2 relaxation of a slab in our DFT code, 11 runs (73 to 78 atoms): 36 to 404 s each on 16 vCPUs (AMD EPYC, Intel Xeon).", "rev-vdW-DF2 single point on a slab in our DFT code, with a search for lower electronic states, 5 runs (73 to 78 atoms): 22 to 365 s each on 16 vCPUs (AMD EPYC).", "a search for a fragment's poses with the learned potential PET-MAD (69 atoms): 153 s on 16 vCPUs (AMD EPYC).", "a search for a fragment's poses among spectators with the learned potential PET-MAD, 2 runs (78 atoms): 307 to 391 s each on 16 vCPUs (AMD EPYC).", "r²SCAN+rVV10 single point on a slab in our DFT code, with a search for lower electronic states, 3 runs (73 to 78 atoms): 98 to 170 s each on 16 vCPUs (AMD EPYC).", "optB88-vdW single point on a slab in our DFT code, with a search for lower electronic states, 3 runs (73 to 78 atoms): 52 to 272 s each on 16 vCPUs (AMD EPYC, Intel Xeon).", "RPBE single point on a slab in our DFT code, with a search for lower electronic states, 3 runs (73 to 78 atoms): 39 to 47 s each on 16 vCPUs (AMD EPYC).", "rev-vdW-DF2 force constants of an adsorbate by finite differences in our DFT code (78 atoms): 363 s on 16 vCPUs (AMD EPYC).", "rev-vdW-DF2 relaxation with a molecule's height held in our DFT code, with the learned potential PET-MAD choosing the steps, 2 runs (78 atoms): 81 to 82 s each on 16 vCPUs (AMD EPYC)."]}